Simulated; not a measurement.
{"formula": "Nb5W2Mo5", "space_group": "C2/m", "property": "electric field gradients and quadrupole couplings", "method": {"name": "r²SCAN", "program": "dft", "known_error": "In our tests on 74 crystals, 83 quadrupole couplings of various elements lay typically 10% from the measured ones, and within 25% four times in five, though small ones can be far off."}, "notes": ["The gradients are for atoms at rest. Vzz is the tensor's principal value of largest size. A coupling is the size of eQVzz/h, for the isotope's tabulated quadrupole moment Q (Stone, IAEA, INDC(NDS)-0833, 2021). A site's number counts its element's sites in the structure's order.", "Spin–orbit coupling is left out, which can move the gradients at and beside W. In our tests it moved some heavy elements' by next to nothing, and Bi's in Bi₂Se₃ by over half.", "We haven't compared a gradient at W with measurement, so the known error doesn't cover it."], "caution": "Some of these results are doubtful; see the notes after them.", "values": {"sites": {"Nb1": {"Vzz_1e21_V_per_m2": 3.11, "asymmetry": 0.37, "Vzz_axis": "towards a neighbouring Nb", "isotope": "93Nb", "quadrupole_coupling_size_MHz": 24.1, "highest_NQR_line_MHz": 3.97}, "Nb2": {"Vzz_1e21_V_per_m2": 1.83, "asymmetry": 0.99, "isotope": "93Nb", "quadrupole_coupling_size_MHz": 14.1, "highest_NQR_line_MHz": 2.16}, "Nb3": {"Vzz_1e21_V_per_m2": 1.67, "asymmetry": 0.97, "Vzz_axis": "at 34° to its shortest bond (to Mo)", "isotope": "93Nb", "quadrupole_coupling_size_MHz": 12.9, "highest_NQR_line_MHz": 1.98}, "W": {"Vzz_1e21_V_per_m2": 3.01, "asymmetry": 0.03}, "Mo1": {"Vzz_1e21_V_per_m2": -1.27, "asymmetry": 0.65, "isotope": "95Mo", "quadrupole_coupling_size_MHz": 0.678, "highest_NQR_line_MHz": 0.19}, "Mo2": {"Vzz_1e21_V_per_m2": -1.49, "asymmetry": 0.11, "isotope": "95Mo", "quadrupole_coupling_size_MHz": 0.79, "highest_NQR_line_MHz": 0.237}, "Mo3": {"Vzz_1e21_V_per_m2": 1.04, "asymmetry": 0.94, "isotope": "95Mo", "quadrupole_coupling_size_MHz": 0.552, "highest_NQR_line_MHz": 0.147}}}, "structure": {"cell": {"a": 9.641, "b": 4.531, "c": 9.643, "beta": 109.59}, "sites": [["Nb", "2a", 0, 0, 0], ["Nb", "4i", 0.1636, 0, 0.5018], ["Nb", "4i", 0.2518, 0, 0.249], ["W", "4i", 0.0826, 0, 0.7541], ["Mo", "2d", 0, 0.5, 0.5], ["Mo", "4i", 0.3317, 0, 0.9985], ["Mo", "4i", 0.419, 0, 0.7525]], "relaxed_in": "r²SCAN", "starting_structure": "a calculated one from the Alexandria database"}, "ground_state": {"method": "r²SCAN", "program": "dft", "energy_above_hull_meV_per_atom": 45, "magnetic_order": "none"}, "notes_on_the_results": {"notes": ["At Nb1, a coarser mesh of k-points changes the gradient by 7%.", "At Nb2, a coarser mesh of k-points changes the gradient by 13%.", "At Nb3, a coarser mesh of k-points changes the gradient by 8%.", "By Löwdin's projections, Nb1's d orbitals hold 4.35 electrons, and dxy + dx²−y² − (dxz + dyz)/2 − dz² is −0.05, with z along the axis of Vzz; Nb2's d orbitals hold 4.33 electrons, and dxy + dx²−y² − (dxz + dyz)/2 − dz² is 0.00, with z along the axis of Vzz; Nb3's d orbitals hold 4.33 electrons, and dxy + dx²−y² − (dxz + dyz)/2 − dz² is −0.01, with z along the axis of Vzz. These counts move charge from anions to cations, so they compare only between sites with like neighbours, and to about 0.03 electron. A positive imbalance makes Vzz more positive, but uneven p orbitals, which aren't counted, often outweigh it.", "At W, Mo1, Mo2 and Mo3, a coarser mesh of k-points may change the gradient by up to a quarter, or by 0.04 × 10²¹ V/m² where it is small.", "Where the asymmetry is near 1, Vzz's sign and axis say little."]}, "run_times": {"this_property": ["r²SCAN single point with electric field gradients, 2 runs (12 atoms): 13 s (540 k-points) and 30 s (960 k-points) on 16 vCPUs (AMD EPYC).", "r²SCAN single point (12 atoms, 540 k-points): 13 s on 16 vCPUs (AMD EPYC).", "Together these used 15 vCPU-minutes."]}}